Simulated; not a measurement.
{"material": "TiCr₂ on GaP(001)", "family": "metallic compounds on III–V and II–VI semiconductors", "design": {"semiconductor": "GaP", "face": "(001)", "contact": "TiCr2"}, "name": "TiCr₂ on GaP(001)", "semiconductor": "GaP", "semiconductor_face": "(001)", "contact": "TiCr2", "contact_structure": "relaxed from COD 1525361", "contact_space_group": "P6_3/mmc", "spin": "none, so any magnetic order is left out", "terminating_element": null, "segregated_element": null, "method": "Periodic cells of alternating semiconductor and contact, each with two interfaces and its own orientation of the contact, which takes the strain. The learned potential PET-MAD chose each cell's endings and arrangement. Our DFT code then relaxed all but the semiconductor's middle in r²SCAN (PAW, 480 eV). A barrier joins r²SCAN's Fermi level to the bulk's HSE06 band edges through the electrostatic potential in that middle, with spin–orbit coupling in the valence edge. It and the interface energy are means of the cell's two interfaces. The interface energy is against the bulk semiconductor and the strained contact, whose strain energy is the learned potential's, at the chemical potentials given, which are in the middle of any range that is left free, and against the pure element for any added atoms. That with no reservoir has each cell at the potentials that favour it least, of those that the two crystals allow. A relaxation has settled once its forces are under 0.12 eV/Å and the next step promises under 0.03 eV, or once they are under 0.35 eV/Å and two steps have gained under 0.03 eV.", "check_against_measurements": {"summary": "This method failed its comparison with measurements on such contacts. Against 47 published barriers of cleanly laid contacts on III–V crystals, nearly all pure metals and two on an antimony-covered face, it was 0.30 eV off (root mean square), and 0.19 eV too low on average. The difference between two contacts on one crystal was 0.22 eV off, which is worse than the 0.17 eV of predicting none, though the difference between two semiconductors under one metal did beat that. These compounds, the ordered alloys and interface energies are unchecked. So these values are this method's, and aren't known to be a real contact's.", "properties": {}}, "notes": ["every interface is clean and at 0 K; the search lets the outer 3 to 4 Å of each crystal mix, which for a reactive metal can take up most or all of the contact, as that may be only 11 Å thick", "the search is short and can miss the lowest arrangement, and the barriers have no image lowering or band bending", "the k-mesh is shifted to leave out the zone's centre, so states at a band's very edge aren't sampled; a negative barrier means that the Fermi level lies in the band, and its size is rough", "VASP supplied the band edges' small steps from the k-mesh to the true extrema, and the spin–orbit shift"], "caution": "Some of these results are doubtful; see the notes after them.", "electron_barrier_eV": 1.09, "hole_barrier_eV": 1.15, "hse06_band_gap_eV": 2.23, "interface_energy_J_per_m2": -0.02, "interface_energy_with_no_reservoir_J_per_m2": 0.36, "values_are": "means over the cells", "cells_without_a_result": 0, "barrier_standard_error_eV": 0.14, "barrier_standard_error_is": "from the 0.14 eV by which such a contact's cells usually scatter", "chemical_potentials_against_the_elements_eV": {"Ga": -0.53, "P": -0.53, "Ti": -0.12, "Cr": -0.06}, "cells": [{"contact_face": "(10-10)", "contact_strains_percent": [5.8, -1.0], "area_angstrom2": 118.8, "formula": "Cr73Ga72P80Ti49", "electron_barrier_eV": 1.09, "hole_barrier_eV": 1.15, "interface_energy_J_per_m2": -0.02, "rough_electron_barriers_at_the_semiconductors_upper_and_lower_faces_from_the_field_in_its_middle_eV": [1.03, 1.14], "k_mesh": [4, 2, 1], "largest_force_eV_per_angstrom": 0.119, "relaxation_settled": true, "thickest_mixed_layer_angstrom": 2.3, "contact_atoms": 122, "contact_atoms_over_3.6_angstrom_from_the_semiconductors": 74, "structure_from_the_learned_potential": {"lattice_angstrom": [[7.707, 0.0, 0.0], [0.0, 15.415, 0.0], [0.829, 2.545, 39.345]], "species": ["Cr", "Cr", "Cr", "Cr", "Cr", "Cr", "Cr", "Cr", "Cr", "Cr", "Cr", "Cr", "Cr", "Ti", "Ti", "Ti", "Cr", "Ti", "Ti", "Ti", "Cr", "P", "P", "Ti", "P", "P", "Ti", "Ti", "Ti", "Ti", "P", "P", "P", "P", "Ga", "Ti", "Ti", "Cr", "Ti", "Ga", "Ga", "Ga", "Ga", "Ga", "Ga", "P", "Ga", "P", "P", "P", "P", "P", "P", "P", "Ga", "Ga", "Ga", "Ga", "Ga", "Ga", "Ga", "Ga", "P", "P", "P", "P", "P", "P", "P", "P", "Ga", "Ga", "Ga", "Ga", "Ga", "Ga", "Ga", "Ga", "P", "P", "P", "P", "P", "P", "P", "P", "Ga", "Ga", "Ga", "Ga", "Ga", "Ga", "Ga", "Ga", "P", "P", "P", "P", "P", "P", "P", "P", "Ga", "Ga", "Ga", "Ga", "Ga", "Ga", "Ga", "Ga", "P", "P", "P", "P", "P", "P", "P", "P", "Ga", "Ga", "Ga", "Ga", "Ga", "Ga", "Ga", "Ga", "P", "P", "P", "P", "P", "P", "P", "P", "Ga", "Ga", "Ga", "Ga", "Ga", "Ga", "Ga", "Ga", "P", "P", "P", "P", "P", "P", "P", "P", "Ga", "Ga", "Ga", "Ga", "Ga", "Ga", "Ga", "Ga", "P", "P", "P", "P", "P", "P", "P", "P", "Ga", "Ga", "Ga", "Ga", "Ga", "Ga", "Ti", "Ga", "P", "P", "P", "P", "Ga", "Ti", "Ti", "Ti", "P", "P", "Ti", "P", "P", "Cr", "Cr", "Cr", "Ti", "Ti", "Ti", "Ti", "Ti", "Ti", "Cr", "Cr", "Cr", "Cr", "Cr", "Cr", "Cr", "Cr", "Cr", "Cr", "Cr", "Cr", "Cr", "Cr", "Cr", "Cr", "Cr", "Cr", "Ti", "Ti", "Ti", "Ti", "Ti", "Ti", "Cr", "Cr", "Cr", "Cr", "Cr", "Cr", "Ti", "Ti", "Ti", "Ti", "Ti", "Ti", "Cr", "Cr", "Cr", "Cr", "Cr", "Cr", "Cr", "Cr", "Cr", "Cr", "Cr", "Cr", "Cr", "Cr", "Cr", "Cr", "Cr", "Cr", "Ti", "Ti", "Ti", "Ti", "Ti", "Ti", "Cr", "Cr", "Cr", "Cr", "Cr", "Cr", "Ti", "Ti", "Ti", "Ti", "Ti", "Ti", "Cr", "Cr", "Cr", "Cr", "Cr", "Cr"], "cartesian_positions_angstrom": [[1.048, 12.525, -16.478], [4.887, 7.329, -16.463], [1.053, 7.357, -16.432], [1.029, 2.224, -16.413], [4.922, 2.213, -16.408], [4.839, 12.507, -16.371], [2.98, 0.993, -15.817], [2.96, 8.645, -15.811], [2.963, 3.525, -15.77], [2.968, 6.015, -15.755], [2.935, 11.179, -15.676], [2.992, 13.838, -15.636], [6.823, 7.325, -15.151], [5.349, 15.008, -15.069], [5.347, 9.884, -15.065], [5.332, 4.76, -15.065], [6.796, 12.503, -15.02], [0.646, 15.034, -15.015], [0.635, 4.843, -15.026], [0.592, 10.054, -14.957], [6.856, 2.166, -14.959], [1.446, 12.638, -14.2], [3.033, 15.493, -13.755], [4.448, 7.296, -13.8], [3.121, 9.691, -13.75], [3.09, 4.618, -13.752], [1.451, 7.567, -13.724], [1.453, 2.378, -13.705], [4.266, 12.301, -13.64], [4.464, 2.242, -13.572], [6.764, 0.585, -13.261], [6.768, 8.535, -13.244], [6.589, 3.562, -13.198], [6.462, 11.182, -13.196], [6.765, 5.988, -13.012], [6.863, 13.587, -12.68], [2.14, 13.518, -11.936], [4.675, 4.401, -12.14], [1.953, 5.617, -11.836], [3.041, 11.129, -11.587], [3.281, 7.841, -11.462], [0.445, 11.365, -11.43], [0.653, 0.202, -11.394], [3.438, 0.301, -11.359], [0.382, 3.627, -11.341], [4.647, 13.605, -11.351], [0.42, 7.833, -11.258], [4.032, 2.381, -10.537], [3.884, 5.709, -10.314], [7.664, 13.518, -10.292], [0.032, 5.727, -10.097], [3.718, 9.594, -10.03], [0.081, 1.877, -9.93], [7.678, 9.655, -9.934], [5.596, 13.46, -9.056], [2.147, 2.014, -8.857], [5.701, 1.924, -8.888], [5.725, 5.77, -8.814], [2.024, 5.715, -8.762], [5.686, 9.644, -8.75], [2.103, 13.451, -9.126], [1.885, 9.649, -8.595], [5.721, 15.367, -7.596], [2.017, -0.034, -7.627], [5.699, 11.626, -7.524], [5.783, 3.832, -7.487], [5.766, 7.693, -7.46], [1.99, 3.835, -7.412], [1.897, 11.672, -7.479], [1.939, 7.651, -7.419], [3.806, 11.583, -6.112], [3.847, -0.016, -6.147], [3.894, 3.858, -6.079], [3.854, 7.698, -6.081], [-0.04, 11.592, -6.144], [0.031, -0.009, -6.227], [0.013, 3.849, -6.117], [-0.002, 7.693, -6.099], [3.854, 13.488, -4.769], [3.854, 1.927, -4.769], [3.854, 5.781, -4.769], [3.854, 9.634, -4.769], [0.0, 13.488, -4.769], [0.0, 1.927, -4.769], [0.0, 5.781, -4.769], [0.0, 9.634, -4.769], [5.781, 9.634, -3.406], [5.781, 13.488, -3.406], [5.781, 1.927, -3.406], [5.781, 5.781, -3.406], [1.927, 9.634, -3.406], [1.927, 13.488, -3.406], [1.927, 1.927, -3.406], [1.927, 5.781, -3.406], [5.781, 11.561, -2.044], [5.781, 0.0, -2.044], [5.781, 3.854, -2.044], [5.781, 7.708, -2.044], [1.927, 11.561, -2.044], [1.927, 0.0, -2.044], [1.927, 3.854, -2.044], [1.927, 7.708, -2.044], [0.0, 7.708, -0.681], [0.0, 11.561, -0.681], [0.0, 0.0, -0.681], [0.0, 3.854, -0.681], [3.854, 7.708, -0.681], [3.854, 11.561, -0.681], [3.854, 0.0, -0.681], [3.854, 3.854, -0.681], [0.0, 9.634, 0.681], [0.0, 13.488, 0.681], [0.0, 1.927, 0.681], [0.0, 5.781, 0.681], [3.854, 9.634, 0.681], [3.854, 13.488, 0.681], [3.854, 1.927, 0.681], [3.854, 5.781, 0.681], [1.927, 5.781, 2.044], [1.927, 9.634, 2.044], [1.927, 13.488, 2.044], [1.927, 1.927, 2.044], [5.781, 5.781, 2.044], [5.781, 9.634, 2.044], [5.781, 13.488, 2.044], [5.781, 1.927, 2.044], [1.927, 7.708, 3.406], [1.927, 11.561, 3.406], [1.927, 0.0, 3.406], [1.927, 3.854, 3.406], [5.781, 7.708, 3.406], [5.781, 11.561, 3.406], [5.781, 0.0, 3.406], [5.781, 3.854, 3.406], [3.854, 3.854, 4.769], [3.854, 7.708, 4.769], [3.854, 11.561, 4.769], [3.854, 0.0, 4.769], [7.708, 3.854, 4.769], [7.708, 7.708, 4.769], [7.708, 11.561, 4.769], [7.708, 0.0, 4.769], [3.879, 5.749, 6.15], [3.824, 9.655, 6.063], [3.877, 13.476, 6.125], [3.875, 1.974, 6.221], [7.698, 5.717, 6.141], [7.672, 9.677, 6.102], [7.68, 13.443, 6.125], [7.716, 1.969, 6.202], [1.925, 13.396, 7.396], [1.921, 9.675, 7.39], [5.713, 9.685, 7.401], [5.778, 13.348, 7.513], [1.936, 5.615, 7.484], [5.796, 5.62, 7.558], [1.931, 2.142, 7.602], [5.812, 2.076, 7.639], [1.857, 7.673, 8.567], [5.894, 7.721, 8.636], [6.002, 15.355, 8.723], [1.966, 15.383, 8.701], [5.506, 11.454, 8.953], [1.91, 11.567, 8.938], [1.85, 3.931, 9.191], [5.842, 3.902, 9.256], [3.873, 7.629, 9.643], [3.995, 15.315, 9.787], [0.055, 8.261, 9.942], [7.536, 10.999, 9.935], [0.189, 0.491, 10.108], [3.819, 3.635, 10.614], [1.69, 13.662, 10.757], [3.665, 11.234, 10.786], [4.108, 13.532, 11.459], [3.755, 6.14, 11.465], [3.23, 8.745, 11.513], [4.122, 1.345, 11.534], [7.578, 2.383, 11.638], [1.448, 4.77, 11.78], [6.148, 4.857, 11.808], [6.181, 15.102, 11.883], [0.027, 6.975, 11.955], [0.115, 12.303, 12.005], [0.979, 9.768, 12.043], [1.318, 15.268, 12.548], [6.147, 9.882, 12.679], [3.798, 10.044, 13.167], [3.729, 15.069, 13.173], [3.806, 4.692, 13.156], [5.21, 7.474, 13.223], [2.346, 2.183, 13.217], [2.385, 12.494, 13.253], [5.363, 12.377, 13.281], [2.274, 7.271, 13.291], [5.344, 2.28, 13.328], [7.671, 3.451, 13.858], [7.644, 13.773, 13.908], [7.616, 8.493, 13.978], [7.602, 1.027, 13.955], [7.661, 11.186, 14.041], [7.618, 6.012, 14.013], [5.728, 15.051, 14.575], [1.881, 4.726, 14.58], [1.86, 9.904, 14.611], [5.702, 4.782, 14.583], [1.895, 15.05, 14.752], [5.681, 9.894, 14.863], [3.776, 11.249, 15.339], [3.82, 0.959, 15.33], [3.787, 6.072, 15.312], [3.832, 13.744, 15.33], [3.8, 3.453, 15.298], [3.747, 8.593, 15.344], [6.198, 12.489, 16.052], [6.194, 2.211, 16.035], [6.16, 7.326, 16.037], [1.422, 12.503, 16.036], [1.416, 2.202, 16.012], [1.405, 7.306, 16.048], [7.64, 15.049, 16.07], [7.647, 4.752, 16.058], [7.668, 9.887, 16.11], [3.795, 12.486, 17.361], [3.801, 2.202, 17.349], [3.783, 7.326, 17.362], [2.34, 15.057, 17.395], [2.33, 4.753, 17.364], [2.315, 9.911, 17.378], [5.278, 15.054, 17.371], [5.259, 4.764, 17.366], [5.239, 9.91, 17.424], [7.653, 0.894, 18.096], [7.648, 6.018, 18.088], [7.651, 11.177, 18.11], [7.652, 13.791, 18.105], [7.654, 3.507, 18.072], [7.645, 8.642, 18.095], [1.873, 2.197, 18.775], [1.867, 7.329, 18.777], [1.868, 12.484, 18.788], [5.727, 2.199, 18.776], [5.717, 7.329, 18.775], [5.72, 12.484, 18.786], [3.795, 13.79, 19.466], [3.798, 3.499, 19.458], [3.789, 8.643, 19.47], [3.801, 0.893, 19.471], [3.796, 6.014, 19.465], [3.787, 11.176, 19.473], [6.172, 15.05, 20.185], [6.191, 4.755, 20.169], [6.185, 9.907, 20.176], [1.409, 15.055, 20.184], [1.409, 4.757, 20.172], [1.404, 9.915, 20.179], [7.653, 2.197, 20.204], [7.652, 7.33, 20.196], [7.647, 12.488, 20.218], [3.804, 15.064, 21.514], [3.802, 4.765, 21.456], [3.79, 9.898, 21.475], [2.342, 2.196, 21.536], [2.331, 7.331, 21.515], [2.325, 12.508, 21.548], [5.266, 2.194, 21.534], [5.271, 7.318, 21.503], [5.256, 12.485, 21.524], [7.665, 3.431, 22.229], [7.666, 8.558, 22.192], [7.624, 13.752, 22.23], [7.641, 0.955, 22.222], [7.662, 6.056, 22.223], [7.657, 11.245, 22.205]]}, "structure_relaxed_in_r2scan": {"lattice_angstrom": [[7.707, 0.0, 0.0], [0.0, 15.415, 0.0], [0.849, 2.6, 39.328]], "species": ["Cr", "Cr", "Cr", "Cr", "Cr", "Cr", "Cr", "Cr", "Cr", "Cr", "Cr", "Cr", "Cr", "Ti", "Ti", "Ti", "Cr", "Ti", "Ti", "Ti", "Cr", "P", "P", "Ti", "P", "P", "Ti", "Ti", "Ti", "Ti", "P", "P", "P", "P", "Ga", "Ti", "Ti", "Cr", "Ti", "Ga", "Ga", "Ga", "Ga", "Ga", "Ga", "P", "Ga", "P", "P", "P", "P", "P", "P", "P", "Ga", "Ga", "Ga", "Ga", "Ga", "Ga", "Ga", "Ga", "P", "P", "P", "P", "P", "P", "P", "P", "Ga", "Ga", "Ga", "Ga", "Ga", "Ga", "Ga", "Ga", "P", "P", "P", "P", "P", "P", "P", "P", "Ga", "Ga", "Ga", "Ga", "Ga", "Ga", "Ga", "Ga", "P", "P", "P", "P", "P", "P", "P", "P", "Ga", "Ga", "Ga", "Ga", "Ga", "Ga", "Ga", "Ga", "P", "P", "P", "P", "P", "P", "P", "P", "Ga", "Ga", "Ga", "Ga", "Ga", "Ga", "Ga", "Ga", "P", "P", "P", "P", "P", "P", "P", "P", "Ga", "Ga", "Ga", "Ga", "Ga", "Ga", "Ga", "Ga", "P", "P", "P", "P", "P", "P", "P", "P", "Ga", "Ga", "Ga", "Ga", "Ga", "Ga", "Ga", "Ga", "P", "P", "P", "P", "P", "P", "P", "P", "Ga", "Ga", "Ga", "Ga", "Ga", "Ga", "Ti", "Ga", "P", "P", "P", "P", "Ga", "Ti", "Ti", "Ti", "P", "P", "Ti", "P", "P", "Cr", "Cr", "Cr", "Ti", "Ti", "Ti", "Ti", "Ti", "Ti", "Cr", "Cr", "Cr", "Cr", "Cr", "Cr", "Cr", "Cr", "Cr", "Cr", "Cr", "Cr", "Cr", "Cr", "Cr", "Cr", "Cr", "Cr", "Ti", "Ti", "Ti", "Ti", "Ti", "Ti", "Cr", "Cr", "Cr", "Cr", "Cr", "Cr", "Ti", "Ti", "Ti", "Ti", "Ti", "Ti", "Cr", "Cr", "Cr", "Cr", "Cr", "Cr", "Cr", "Cr", "Cr", "Cr", "Cr", "Cr", "Cr", "Cr", "Cr", "Cr", "Cr", "Cr", "Ti", "Ti", "Ti", "Ti", "Ti", "Ti", "Cr", "Cr", "Cr", "Cr", "Cr", "Cr", "Ti", "Ti", "Ti", "Ti", "Ti", "Ti", "Cr", "Cr", "Cr", "Cr", "Cr", "Cr"], "cartesian_positions_angstrom": [[1.023, 12.482, -16.467], [4.863, 7.308, -16.455], [1.026, 7.324, -16.428], [1.017, 2.187, -16.37], [4.938, 2.184, -16.374], [4.83, 12.464, -16.393], [2.98, 0.958, -15.781], [2.932, 8.607, -15.794], [2.971, 3.458, -15.758], [2.955, 6.027, -15.723], [2.922, 11.155, -15.693], [3.0, 13.775, -15.637], [6.825, 7.324, -15.16], [5.346, 14.935, -15.058], [5.316, 9.87, -15.082], [5.322, 4.767, -15.09], [6.748, 12.465, -15.051], [0.645, 14.983, -14.994], [0.611, 4.792, -14.99], [0.567, 10.038, -14.972], [6.84, 2.138, -14.92], [1.439, 12.61, -14.19], [3.026, 15.387, -13.746], [4.41, 7.308, -13.846], [3.081, 9.686, -13.74], [3.048, 4.602, -13.788], [1.45, 7.525, -13.742], [1.512, 2.324, -13.72], [4.305, 12.283, -13.658], [4.472, 2.158, -13.614], [6.716, 0.546, -13.246], [6.742, 8.555, -13.235], [6.503, 3.602, -13.202], [6.465, 11.117, -13.202], [6.711, 5.997, -13.051], [6.914, 13.536, -12.707], [2.135, 13.533, -11.981], [4.559, 4.269, -12.106], [1.943, 5.572, -11.884], [3.054, 11.139, -11.604], [3.234, 7.808, -11.466], [0.458, 11.368, -11.43], [0.595, 0.208, -11.416], [3.404, 0.272, -11.327], [0.296, 3.641, -11.366], [4.682, 13.623, -11.346], [0.427, 7.758, -11.267], [4.005, 2.384, -10.565], [3.894, 5.673, -10.324], [7.672, 13.5, -10.309], [0.049, 5.694, -10.059], [3.767, 9.572, -10.076], [0.064, 1.89, -9.936], [7.735, 9.617, -9.963], [5.601, 13.472, -9.088], [2.15, 2.015, -8.88], [5.675, 1.927, -8.901], [5.731, 5.804, -8.821], [2.034, 5.697, -8.768], [5.73, 9.647, -8.782], [2.105, 13.461, -9.151], [1.938, 9.644, -8.622], [5.707, 15.37, -7.592], [2.004, -0.03, -7.628], [5.72, 11.624, -7.536], [5.766, 3.847, -7.501], [5.77, 7.714, -7.454], [1.985, 3.822, -7.404], [1.921, 11.672, -7.495], [1.951, 7.649, -7.428], [3.827, 11.581, -6.13], [3.838, -0.017, -6.154], [3.894, 3.854, -6.086], [3.86, 7.7, -6.09], [-0.026, 11.592, -6.161], [0.018, -0.006, -6.241], [-0.002, 3.846, -6.131], [0.005, 7.694, -6.11], [3.854, 13.488, -4.769], [3.854, 1.927, -4.769], [3.854, 5.781, -4.769], [3.854, 9.634, -4.769], [0.0, 13.488, -4.769], [0.0, 1.927, -4.769], [0.0, 5.781, -4.769], [0.0, 9.634, -4.769], [5.781, 9.634, -3.406], [5.781, 13.488, -3.406], [5.781, 1.927, -3.406], [5.781, 5.781, -3.406], [1.927, 9.634, -3.406], [1.927, 13.488, -3.406], [1.927, 1.927, -3.406], [1.927, 5.781, -3.406], [5.781, 11.561, -2.044], [5.781, 0.0, -2.044], [5.781, 3.854, -2.044], [5.781, 7.708, -2.044], [1.927, 11.561, -2.044], [1.927, 0.0, -2.044], [1.927, 3.854, -2.044], [1.927, 7.708, -2.044], [0.0, 7.708, -0.681], [0.0, 11.561, -0.681], [0.0, 0.0, -0.681], [0.0, 3.854, -0.681], [3.854, 7.708, -0.681], [3.854, 11.561, -0.681], [3.854, 0.0, -0.681], [3.854, 3.854, -0.681], [0.0, 9.634, 0.681], [0.0, 13.488, 0.681], [0.0, 1.927, 0.681], [0.0, 5.781, 0.681], [3.854, 9.634, 0.681], [3.854, 13.488, 0.681], [3.854, 1.927, 0.681], [3.854, 5.781, 0.681], [1.927, 5.781, 2.044], [1.927, 9.634, 2.044], [1.927, 13.488, 2.044], [1.927, 1.927, 2.044], [5.781, 5.781, 2.044], [5.781, 9.634, 2.044], [5.781, 13.488, 2.044], [5.781, 1.927, 2.044], [1.927, 7.708, 3.406], [1.927, 11.561, 3.406], [1.927, 0.0, 3.406], [1.927, 3.854, 3.406], [5.781, 7.708, 3.406], [5.781, 11.561, 3.406], [5.781, 0.0, 3.406], [5.781, 3.854, 3.406], [3.854, 3.854, 4.769], [3.854, 7.708, 4.769], [3.854, 11.561, 4.769], [3.854, 0.0, 4.769], [7.708, 3.854, 4.769], [7.708, 7.708, 4.769], [7.708, 11.561, 4.769], [7.708, 0.0, 4.769], [3.884, 5.752, 6.15], [3.84, 9.651, 6.064], [3.872, 13.479, 6.122], [3.868, 1.978, 6.21], [7.701, 5.722, 6.144], [7.68, 9.671, 6.1], [7.677, 13.449, 6.126], [7.717, 1.971, 6.204], [1.919, 13.406, 7.414], [1.931, 9.681, 7.39], [5.728, 9.685, 7.42], [5.77, 13.343, 7.524], [1.94, 5.608, 7.493], [5.8, 5.628, 7.577], [1.939, 2.158, 7.614], [5.796, 2.08, 7.641], [1.862, 7.675, 8.56], [5.914, 7.724, 8.659], [5.93, 15.354, 8.713], [1.924, 15.4, 8.702], [5.518, 11.456, 8.97], [1.92, 11.562, 8.922], [1.828, 3.941, 9.228], [5.827, 3.904, 9.273], [3.876, 7.656, 9.646], [3.949, 15.292, 9.843], [0.088, 8.278, 9.975], [7.555, 11.028, 9.969], [0.113, 0.499, 10.066], [3.806, 3.637, 10.635], [1.73, 13.72, 10.793], [3.618, 11.267, 10.786], [4.125, 13.521, 11.511], [3.725, 6.206, 11.503], [3.21, 8.767, 11.529], [4.17, 1.372, 11.55], [7.609, 2.362, 11.678], [1.446, 4.801, 11.824], [6.134, 4.908, 11.852], [6.224, 15.116, 11.993], [-0.008, 6.991, 12.0], [0.176, 12.339, 12.023], [0.919, 9.794, 12.07], [1.288, 15.317, 12.557], [6.148, 9.907, 12.67], [3.789, 10.073, 13.205], [3.742, 15.09, 13.203], [3.805, 4.712, 13.176], [5.2, 7.497, 13.281], [2.358, 2.197, 13.29], [2.405, 12.491, 13.277], [5.369, 12.409, 13.339], [2.269, 7.314, 13.333], [5.332, 2.312, 13.393], [7.66, 3.527, 13.857], [7.657, 13.803, 13.95], [7.622, 8.523, 14.023], [7.609, 1.045, 13.988], [7.668, 11.193, 14.07], [7.601, 5.987, 14.033], [5.72, 15.064, 14.618], [1.888, 4.743, 14.599], [1.868, 9.923, 14.652], [5.677, 4.809, 14.616], [1.905, 15.06, 14.761], [5.657, 9.917, 14.864], [3.772, 11.252, 15.364], [3.808, 0.984, 15.354], [3.771, 6.108, 15.325], [3.815, 13.754, 15.334], [3.792, 3.477, 15.331], [3.734, 8.614, 15.372], [6.182, 12.497, 16.064], [6.19, 2.252, 16.05], [6.158, 7.364, 16.05], [1.408, 12.518, 16.047], [1.403, 2.227, 16.025], [1.398, 7.32, 16.053], [7.643, 15.08, 16.076], [7.641, 4.778, 16.081], [7.662, 9.911, 16.134], [3.787, 12.509, 17.382], [3.793, 2.225, 17.376], [3.778, 7.343, 17.381], [2.333, 15.078, 17.41], [2.332, 4.778, 17.393], [2.32, 9.917, 17.415], [5.264, 15.081, 17.394], [5.252, 4.794, 17.397], [5.236, 9.924, 17.449], [7.646, 0.923, 18.099], [7.649, 6.034, 18.099], [7.65, 11.195, 18.108], [7.647, 13.813, 18.104], [7.656, 3.53, 18.087], [7.642, 8.646, 18.117], [1.869, 2.219, 18.792], [1.866, 7.341, 18.796], [1.858, 12.504, 18.791], [5.728, 2.224, 18.79], [5.719, 7.344, 18.792], [5.718, 12.506, 18.787], [3.787, 13.811, 19.474], [3.807, 3.522, 19.488], [3.786, 8.65, 19.482], [3.797, 0.923, 19.478], [3.795, 6.036, 19.493], [3.784, 11.199, 19.483], [6.181, 15.07, 20.171], [6.2, 4.777, 20.185], [6.188, 9.924, 20.178], [1.4, 15.072, 20.178], [1.413, 4.778, 20.191], [1.395, 9.928, 20.178], [7.662, 2.218, 20.208], [7.654, 7.34, 20.204], [7.642, 12.508, 20.211], [3.799, 15.078, 21.492], [3.812, 4.773, 21.475], [3.782, 9.925, 21.461], [2.353, 2.202, 21.559], [2.341, 7.349, 21.546], [2.318, 12.522, 21.553], [5.272, 2.212, 21.55], [5.267, 7.347, 21.523], [5.245, 12.492, 21.524], [7.667, 3.453, 22.258], [7.67, 8.574, 22.209], [7.619, 13.768, 22.221], [7.654, 0.982, 22.231], [7.668, 6.082, 22.249], [7.653, 11.274, 22.212]]}}], "notes_on_the_results": {"notes": ["in cell 1 the two interfaces together are rich in the semiconductor's anions, as the search could choose among a face's endings and add atoms; a real contact with fewer to draw on could have another barrier", "in its cell the two crystals have mixed, so the interface isn't abrupt: the barrier there is that of the mixed layer found, and not of the contact's own crystal and face, and the interface energy includes the heat of that reaction, as far as this thin cell and short search let it go", "the search could add or remove atoms at the chemical potentials given, as if from a reservoir, and the interface energy includes what that gained; had the two crystals been their only source, with pure elements left over, the same cells would give 0.36 J/m², or less if those elements reacted in turn"]}, "run_times": ["structure search with the learned potential PET-MAD, 2 runs (263 to 274 atoms): 1,057 to 1,501 s each on 16 vCPUs (AMD EPYC, Intel Xeon).", "r²SCAN relaxation in our DFT code (274 atoms): 1,227 s on 60 vCPUs (Intel Xeon).", "r²SCAN single point in our DFT code (274 atoms): 827 s on 60 vCPUs (AMD EPYC)."]}